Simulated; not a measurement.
{"formula": "La6In2O", "space_group": "Fm-3m", "property": "magnetic moments under pressure", "method": {"name": "r²SCAN, from cells of slightly less and more volume with the shape and atoms relaxed, at 0 K", "program": "dft", "known_error": "In our tests of r²SCAN on three strongly magnetic metals, the net moment's fall with pressure was within 12% of the measured one in two of them, but three times too small in YFe₂, and in 29 crystals whose d ln m/d ln V was 1 or more, another meta-GGA found no magnetic order in half, and typically differed by a factor of two in the rest."}, "caution": "Some of these results are doubtful; see the notes after them.", "values": {"log_moment_slope_with_log_volume": 3.0, "hydrostatic_bulk_modulus_GPa": 44.0}, "structure": {"cell": {"a": 10.27}, "sites": [["La", "24e", 0.2466, 0, 0], ["In", "8c", 0.25, 0.25, 0.25], ["O", "4a", 0, 0, 0]], "relaxed_in": "r²SCAN", "starting_structure": "a calculated one from the Alexandria database"}, "ground_state": {"method": "r²SCAN", "program": "dft", "energy_above_hull_meV_per_atom": 93, "magnetic_order": "antiferromagnetic"}, "notes_on_the_results": {"notes": ["With 2% less and more volume (steps of 0.02 in ln V), and the shape and atoms relaxed, in the same magnetic order, the pressure changes by +0.90 and −0.86 GPa, which is a bulk modulus of 44.0 GPa.", "The integral of the spin density's size, which is 0.21 μB per atom, changes by −6.44% when squeezed and by +5.57% when stretched, so d ln m/d ln V is 3.00.", "Its elastic constants didn't settle whether the structure is mechanically stable, and these results are for it with its symmetry kept.", "The remaining notes are on the crystal's structure and ground state.", "Only some starts reach its moments, and DFT often gives such a metal moments that the real one lacks, so this one's may not be real."]}, "run_times": {"this_property": ["r²SCAN relaxation in a fixed cell, 5 runs (9 atoms, 7×7×7 k-mesh, spin-polarised): from 53 s (1 step) to 93 s (4 steps) on 16 vCPUs (AMD EPYC), summing to 5.8 min."]}}